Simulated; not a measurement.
{"defect": "La in place of Hf", "place": "5.8 Å from the electrode's outer plane at interface 1, in the amorphous HfO₂", "stack": "amorphous HfO₂ between TiN(001) electrodes with 5.2 more O per nm²", "series": ["La in place of the oxide's cation, in a stack of amorphous HfO₂ between TiN(001) electrodes with 5.2 more O per nm², by its depth"], "model": "The clean cell has 301 atoms and an area of 116 Å², with sides of 10.8 and 10.8 Å. It repeats the electrode and the oxide with no vacuum, so it's a shorted capacitor with two interfaces, whose outer planes of metal are 20.0 Å apart. The electrode is 5 atomic planes of rock-salt TiN(001). It has r²SCAN's lattice. The oxide has 6 O atoms beyond its formula for each interface. So thin a glass lies partly in layers along the electrodes. In r²SCAN this glass's bands lie about 0.3 eV higher in its middle than near its faces, which a charged defect feels, and which the given edges average out. The learned potential PET-MAD melted the oxide and cooled it over 19 ps to its bulk's density, with springs that kept the electrode whole and the layers from mixing. r²SCAN took the lowest of 3 such stacks, tried 14 local disturbances on it (none of the last round lowered it by over 0.06 eV), and relaxed its atoms and period. It is one model, and a real interface has many structures. A barrier comes from a straight line through the oxide's inner potentials, extended towards the metal, though in a glass they can bend. ", "method": "Plane-wave PAW DFT, with waves that fade out about a cutoff of 510 eV and end at 561, a shifted 2×2×1 k-mesh and 0.2 eV of Gaussian smearing, extrapolated to none. The meta-GGA r²SCAN and the screened hybrid HSE06 each relaxed all the atoms, and the meta-GGA LAK is a single point on r²SCAN's structures. Each functional's last run had a search for lower electronic states, and a free spin unless a note says otherwise. A hybrid gives the oxide the widest gap of these, and is the least suited to the metal. The learned potential PET-MAD relaxed 13 starts at this site. r²SCAN relaxed 2 of the resulting forms, and then the lowest with its ions moved as for a higher and a lower charge. HSE06 began from r²SCAN's lowest, from any near rival of another charge, and with those moves if a level lay near the Fermi level. Before r²SCAN's lowest form was chosen, another learned potential relaxed 64 distortions of the best so far, which gave no new form to try. The lattice is the clean stack's. Every formation energy includes r²SCAN's step to a 4×4×1 mesh, which is −0.06 eV. The oxide's band edges are its bulk's in the same functional, lined up by the potential at its inner atoms. A glass's lie in the tails of its bands. The cell is neutral, so any charge on the defect comes from the electrodes, whose Fermi level sets it. Every value is for this cell's 8.6 × 10¹³ defects per cm², with no correction to a lone defect. Inside the oxide that density favours smaller charges, lowers a positive defect's levels and raises a negative one's. No value has vibrations or temperature.", "known_errors": "Against 10 measured barriers for electrons, in stacks with stoichiometric interfaces, HSE06 was 1.34 eV off on average (42% of their size), mostly too low. That failed our check, as it did no better between like cases than predicting no change. Against 8 measured barriers for electrons, in stacks with oxidised interfaces, HSE06 was 0.80 eV off on average (25% of their size), mostly too low. That failed our check, as it did no better between like cases than predicting no change. A defect's shift of the barrier had the measured sign in 9 of 9 cases in HSE06, as a median over sites, though 7 of those medians were under 0.1 eV. No formation energy or size of a shift was checked. Where this model's barriers differ from a real gate's, a defect inside the oxide can take another charge there, and its energy differs by about its charge times that. In r²SCAN, doubling the cell's area (at one k-point) lowered the formation energies of charged defects inside the oxide by 0.07 to 0.21 eV in HfO₂ (four cases, averaging 3.5% of their mean size) and by 0.4 to 0.5 eV in SiO₂ (three, 23%). It moved two in amorphous Al₂O₃ by −0.1 and +0.7 eV, the second of which had rebuilt the small cell's glass, and two at an interface by up to 0.06 eV. A harder search, from other random starts, agreed within 0.02 eV in 22 of 23 sampled cases, and lowered one O vacancy in a glass by 1.4 eV (23%). Both used only PET-MAD. Further starts from another learned potential lowered 5 of 50 cases by over 0.1 eV, by a median of 0.4 eV (19%) and up to 4.8, and the method says whether this case had those. No search annealed, so a lower form can still be missed, above all in a glass.", "notes": ["In HSE06 and r²SCAN the bonding also changed over 5 Å from the defect (O152–Hf256, O152–Hf218 and Hf159–O175), which is particular to this model, and the bands' shifts include that dipole."], "conventions": "A formation energy exchanges atoms with double hcp La and hcp Hf. A solid element has its r²SCAN structure and no spin, and a hybrid's energy for a metal is a doubtful zero. Edges and peaks count from the Fermi level, and the near atoms' places from the defect, with z rising through the oxide from interface 1 to 2. The barrier runs from the Fermi level to the oxide's conduction edge, and HSE06's is for its own relaxed stack. The bands' shift fades towards a far electrode because the two are shorted. A peak is one in the density of Kohn–Sham states on the oxide's atoms near the defect, between −5 and +2.8 eV, and isn't a charge transition level. An orbital of both spins that lay wholly on those atoms would count as two states. The defect's charge state counts from the clean site, and is inferred from the count of electrons, the spin and the electrode's gain of Bader electrons, where those agree. Other charge states are given if they were found within 0.7 eV in r²SCAN, or 0.35 in HSE06. The electrode's gain is a tenth to four fifths of the charge, since the oxide's polarisation offsets part of it, and its outer layer can take part.", "the_site_in_the_clean_stack_in_r²SCAN": [{"atom": "Hf187", "bonds_angstrom": ["O 2.00", "O 2.07", "O 2.08", "O 2.12", "O 2.20", "O 2.22", "O 2.32"]}], "formation_energy_eV": {"HSE06": 1.73, "LAK": 1.89, "r²SCAN": 1.73}, "inferred_charge_state": {"HSE06": "−1", "LAK": "−1", "r²SCAN": "−1"}, "agreement_of_the_functionals": {"formation_energy": "the same sign in all, with a spread of 0.16 eV, or 9% of its mean size"}, "relaxed_structure": {"HSE06": {"bonds_angstrom": {"La302": {"O244": 2.25, "O233": 2.33, "O142": 2.37, "O290": 2.47, "O224": 2.48, "O135": 2.55}}, "new_bonds_between_host_atoms_angstrom": {"O142–Hf280": 2.45, "Hf215–O225": 2.6, "Hf266–O268": 2.71}, "broken_bonds_angstrom": {"O152–Hf218": 3.21, "Hf164–O192": 2.9, "Hf211–O253": 3.05}, "largest_move_of_a_host_atom_angstrom": {"within 5 Å": 0.52, "beyond": 0.58}, "near_atoms_angstrom": {"La302": [0.0, 0.0, 0.0], "O244": [0.84, -2.04, 0.42], "O233": [-1.4, -0.61, -1.77], "O142": [0.93, 2.08, -0.64], "O225": [-0.39, 1.08, 2.08], "O290": [2.17, 0.02, 1.17], "O224": [-1.94, -1.21, 0.96], "O135": [1.82, 0.18, -1.78], "O212": [-1.74, 2.29, -1.32], "Hf280": [3.16, 1.13, -0.27], "Hf288": [-1.98, -0.04, 2.82], "Hf211": [-3.12, -1.45, -0.61], "Hf267": [2.22, -1.93, 1.98], "Hf278": [1.44, 1.83, 2.75], "O293": [-1.67, -2.96, -1.39], "Hf164": [-2.25, 1.03, -2.74], "Hf157": [-0.19, -3.69, 0.02]}}, "r²SCAN": {"bonds_angstrom": {"La302": {"O244": 2.26, "O233": 2.33, "O142": 2.39, "O290": 2.48, "O224": 2.5, "O135": 2.55, "O212": 3.09}}, "new_bonds_between_host_atoms_angstrom": {"O142–Hf280": 2.42, "O152–Hf256": 2.41, "Hf159–O175": 2.65, "Hf215–O225": 2.58, "Hf266–O268": 2.6}, "broken_bonds_angstrom": {"O152–Hf218": 3.24, "Hf164–O192": 2.85, "Hf211–O253": 3.04}, "largest_move_of_a_host_atom_angstrom": {"within 5 Å": 0.54, "beyond": 0.55}}}, "other_minima_without_the_electronic_search": {"r²SCAN": [{"eV_higher": 0.38, "bonded_to": "seven O"}]}, "electrons": {"HSE06": {"oxide_edges_nearest_the_defect_in_the_clean_stack_eV": {"conduction": 2.75}, "those_edges_as_the_layer_of_defects_shifts_them_eV": {"valence": -2.63, "conduction": 2.93}, "peaks_that_it_adds_in_that_gap": "none found", "bader_electrons_gained_by_the_electrode": -0.32, "bader_charges": {"La302": 2.17, "O244": -1.34, "O233": -1.38, "O142": -1.35, "O225": -1.39, "O290": -1.4, "O224": -1.36}, "their_changes_from_the_clean_stack": {"O244": 0.0, "O233": 0.02, "O142": 0.01, "O225": -0.01, "O290": 0.01, "O224": 0.01}, "spin_on_the_near_atoms_muB": 0.0, "shift_of_the_oxide's_bands_eV_by_distance_from_that_interface": {"4 Å": 0.14, "8 Å": 0.2, "11 Å": 0.22, "13 Å": 0.23, "16 Å": 0.13}}, "LAK": {"oxide_edges_nearest_the_defect_in_the_clean_stack_eV": {"conduction": 2.49}, "those_edges_as_the_layer_of_defects_shifts_them_eV": {"valence": -1.9, "conduction": 2.68}, "peaks_that_it_adds_in_that_gap": "none found", "bader_electrons_gained_by_the_electrode": -0.33, "bader_charges": {"La302": 2.16, "O244": -1.34, "O233": -1.38, "O225": -1.4, "O142": -1.35, "O290": -1.39, "O224": -1.36}, "their_changes_from_the_clean_stack": {"O244": 0.01, "O233": 0.03, "O225": -0.01, "O142": 0.02, "O290": 0.01, "O224": 0.02}, "spin_on_the_near_atoms_muB": 0.0, "shift_of_the_oxide's_bands_eV_by_distance_from_that_interface": {"4 Å": 0.15, "8 Å": 0.21, "11 Å": 0.21, "13 Å": 0.22, "16 Å": 0.14}}, "r²SCAN": {"oxide_edges_nearest_the_defect_in_the_clean_stack_eV": {"conduction": 2.43}, "those_edges_as_the_layer_of_defects_shifts_them_eV": {"valence": -1.83, "conduction": 2.62}, "peaks_that_it_adds_in_that_gap": "none found", "bader_electrons_gained_by_the_electrode": -0.32, "bader_charges": {"La302": 2.13, "O244": -1.32, "O233": -1.36, "O225": -1.37, "O142": -1.32, "O290": -1.37, "O224": -1.34}, "their_changes_from_the_clean_stack": {"O244": 0.0, "O233": 0.03, "O225": -0.01, "O142": 0.01, "O290": 0.01, "O224": 0.02}, "spin_on_the_near_atoms_muB": 0.0, "shift_of_the_oxide's_bands_eV_by_distance_from_that_interface": {"4 Å": 0.14, "8 Å": 0.2, "11 Å": 0.21, "13 Å": 0.21, "16 Å": 0.14}}}, "run_times": ["search of the defect's forms with the learned potential PET-MAD (301 atoms): 193 s on 16 vCPUs (AMD EPYC).", "relaxation with r²SCAN (301 atoms): 154 s on 16 vCPUs (AMD EPYC).", "single point with r²SCAN, 2 runs (301 atoms): 286 to 718 s each on 32 vCPUs (AMD EPYC).", "relaxation with r²SCAN, 2 runs (301 atoms): 1,536 to 2,764 s each on 32 vCPUs (Intel Xeon).", "relaxation with r²SCAN, 3 runs (301 atoms): 20 to 39 s each on one H100.", "relaxations with a learned potential, and not DFT (301 atoms): 8 s on one shared H100.", "single point with r²SCAN, 2 runs (301 atoms): 20 to 56 s each on one H100.", "single point with HSE06, 2 runs (301 atoms): 248 to 254 s each on one H200.", "relaxation with HSE06 (301 atoms): 49 s on one H200.", "relaxation with HSE06, 2 runs (301 atoms): 46 to 84 s each on one H100.", "single point with HSE06 (301 atoms): 260 s on one H100.", "single point with LAK (301 atoms): 704 s on 32 vCPUs (AMD EPYC).", "single point with LAK (301 atoms): 59 s on one H100."]}